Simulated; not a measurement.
{"formula": "Sc2Pd2Ag", "space_group": "C2/c", "property": "plasma frequency and Fermi velocity", "method": {"name": "r²SCAN", "program": "The DFT code and BoltzTraP2 26.3.1", "known_error": "In our tests on 28 metals, its plasma frequencies missed the measured ones by 13% in the median and were mostly too high, most of all in the magnets Fe and FeSn, at 1.7 and 2.6 times the measured."}, "notes": ["BoltzTraP2 interpolated the bands from 7192 irreducible k-points. The sums over the Fermi surface are at 300 K, without spin–orbit coupling. The plasma frequency is Drude's, unscreened. All electrons are taken to have one mean free path λ, which isn't calculated. Correlations that make electrons heavier are left out."], "values": {"plasma_frequency_eV": 3.33, "rms_fermi_velocity_1e5_m_per_s": 3.73, "resistivity_times_mean_free_path_1e-16_ohm_m2": 17.8, "lowest_plasma_frequency_eV": 2.47, "highest_plasma_frequency_eV": 4.11, "resistivity_times_mean_free_path_along_best_axis_1e-16_ohm_m2": 12.7, "resistivity_times_mean_free_path_along_worst_axis_1e-16_ohm_m2": 27.4}, "structure": {"cell": {"a": 9.784, "b": 5.214, "c": 7.629, "beta": 111.29}, "sites": [["Sc", "8f", 0.1586, 0.1578, 0.1494], ["Pd", "8f", 0.1246, 0.3588, 0.4866], ["Ag", "4e", 0, 0.7656, 0.25]], "relaxed_in": "r²SCAN", "starting_structure": "a calculated one from the Alexandria database"}, "ground_state": {"method": "r²SCAN", "program": "dft", "energy_above_hull_meV_per_atom": 90, "magnetic_order": "none"}, "notes_on_the_results": {"notes": ["The plasma frequency is 4.11 eV at 10° from the normal to the ab plane, 3.22 along b and 2.47 at 10° from a, with a root mean square of 3.33. On their own k-mesh, these sums have 0.55 states per eV and atom at the Fermi level.", "The resistivity times λ is 12.7 × 10⁻¹⁶ Ω m² at 8° from the normal to the ab plane, 18.8 along b and 27.4 at 8° from a, with a harmonic mean of 17.8."]}, "run_times": {"this_property": ["r²SCAN single point with band energies, 17 runs (10 atoms, 240 k-points): from 14 s (bands at 320 k-points) to 72 s (bands at 1,027 k-points) on 16 vCPUs, summing to 9.4 min.", "BoltzTraP2, band interpolation and Boltzmann transport, 4 runs (10 atoms, 7 bands): from 4 s (116 irreducible k-points) to 38 s (2,570 irreducible k-points) on 4 vCPUs (AMD EPYC), summing to 54 s.", "BoltzTraP2, band interpolation and Boltzmann transport (10 atoms, 7 bands, 7,192 irreducible k-points): 2.9 min on 32 vCPUs (AMD EPYC).", "Together these used 4.1 vCPU-hours."]}}